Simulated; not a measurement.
{"material": "amorphous TiO₂", "defect": "Cl in place of O", "method": "These results are calculated by density functional theory, in the hybrid HSE06 unless a key names another functional. The film is modelled by 6 periodic cells, with no surface, which were chosen from 8 for a low energy and a wide gap. First the learned potential PET-MAD-S 1.6 quenched them from the melt at about 50 K/ps, with springs to keep hot anions from pairing. r²SCAN then aged each by keeping whichever of over 100 local disturbances lowered it, and r²SCAN+rVV10 relaxed it to zero stress. Plain r²SCAN then relaxed its atoms once more. Each site is a random O atom of a cell. The film only relaxes about the defect, and isn't melted or annealed with it, so an impurity that was there during growth may be bonded otherwise. Our plane-wave PAW DFT code relaxed each charge at fixed volume and spin, first in r²SCAN (500 eV) from distorted starts and from the neighbouring charges' structures, and then in HSE06 (450 eV) from the best of those, at Γ. Spin–orbit coupling and zero-point motion are left out. Charged cells have Kumagai and Oba's correction, and vertical levels that of Gake et al., both in our own code, with the film's dielectric constants from perturbation theory in r²SCAN, at Γ in one to three of its cells.", "known_error": "In our tests, mostly on vacancies, H and main-group guests in oxides and nitrides, a site's thermodynamic level in HSE06 moved by 0.05 eV in VASP at the same structures (root mean square), by 0.2 in a cell four times as large, and by 0.2 with 60% more starts, which moved a mean of six sites by 0.1. Most hardly moved, and a few by 1 eV or more. Those starts moved HSE06's vertical levels by 0.4 eV, and formation energies in both HSE06 and r²SCAN by 0.2, apart from two sites in Si₃N₄. Where we compared them, HSE06's gaps of such cells lay from about 1.5 eV under measured ones (SiO₂ and AlN) to about 1 over (Nb₂O₅), so whether a level near an edge is in a real film's gap isn't settled.", "check_against_measurements": "In HSE06, eleven vertical levels in amorphous oxides were 0.9 eV from measured absorption, photoemission and detrapping energies (root mean square), which misses our bar of 0.6, though an absorption also has the attraction that these leave out. The error in a change was 1.2 eV, against 2.1 for predicting none. HSE06's thermodynamic levels in two silicate glasses failed against redox potentials in melts: under 80% of pairs were in order, and changes were worse than predicting none. A melt compensates each charge and these cells don't, and the errors follow the defect's charge, by about 1 eV for each unit.", "definitions": "A level is the Fermi level at which two relaxed charges are equal in energy, whatever barrier lies between them. A vertical level keeps the atoms of its first charge, and has no attraction between electron and hole. Each method's edges are its own highest filled and lowest empty levels of the same cell with nothing added. They can be tail states, and they and the film's own traps can lie on the miscoordinated atoms that a fast quench leaves. U is the level at which a charge gains an electron less that at which it loses one. It is given only at sites where every carrier is on or beside the defect, so its mean needn't be the difference of the mean levels. A carrier counts as spread if under about half of it lies in a sphere of 15 atoms' volume. So small a cell can't hold a shallow, hydrogen-like state. A state with no unpaired electron is spin-restricted. Each method has its own state of each charge, which is the lowest that it found, except that one with a spread carrier has to be 0.7 eV lower to count, and one with a carrier trapped elsewhere 0.5 eV. Charges that weren't tried can be lower, as the film itself can trap further carriers. A bond is any contact within 0.45 Å of the covalent radii's sum that no third atom bridges at over 80°. Formation energies have the Fermi level at the method's own valence edge, and exchange atoms with Cl₂ molecules and O₂ molecules. They leave out what the glass itself gained, where undoing the defect shows a gain.", "charges_tried": ["+1", "0", "−1"], "sites": 6, "levels": [{"charges": "+1/0", "above_valence_edge_in_hse06_ev": {"mean": 3.59, "standard_deviation": 0.25, "sites": 6}, "below_conduction_edge_in_hse06_ev": {"mean": 0.65, "standard_deviation": 0.24, "sites": 6}, "above_valence_edge_by_site_in_hse06_ev": [3.53, 3.5, 4.08, 3.35, 3.56, 3.5], "above_valence_edge_where_all_carriers_are_on_or_beside_the_defect_in_hse06_ev": {"mean": 3.64, "standard_deviation": 0.25, "sites": 5}, "above_valence_edge_in_r2scan_ev": {"mean": 2.93, "standard_deviation": 0.23, "sites": 6}, "notes_on_hse06": ["At 5 of the 6 sites the spin changes on the atoms beside the Cl, and hardly on the Cl itself.", "At 1 of the 6 sites a carrier lies mainly on the film's atoms beyond the defect's first neighbours at charge 0, in a trap that the film has anyway or that the defect made."]}, {"charges": "0/−1", "above_valence_edge_in_hse06_ev": {"mean": 3.6, "standard_deviation": 0.16, "sites": 6}, "below_conduction_edge_in_hse06_ev": {"mean": 0.64, "standard_deviation": 0.17, "sites": 6}, "above_valence_edge_by_site_in_hse06_ev": [3.72, 3.59, 3.34, 3.77, 3.69, 3.52], "above_valence_edge_where_all_carriers_are_on_or_beside_the_defect_in_hse06_ev": {"mean": 3.61, "standard_deviation": 0.1, "sites": 3}, "above_valence_edge_in_r2scan_ev": {"mean": 2.84, "standard_deviation": 0.12, "sites": 6}, "notes_on_hse06": ["At 3 of the 6 sites the spin changes on the atoms beside the Cl, and hardly on the Cl itself.", "At 2 of the 6 sites a carrier lies mainly on the film's atoms beyond the defect's first neighbours at charge −1, in a trap that the film has anyway or that the defect made.", "At 1 of the 6 sites a carrier lies mainly on the film's atoms beyond the defect's first neighbours at charge 0 and −1, in a trap that the film has anyway or that the defect made."]}, {"charges": "+1/−1", "above_valence_edge_in_hse06_ev": {"mean": 3.6, "standard_deviation": 0.07, "sites": 6}, "below_conduction_edge_in_hse06_ev": {"mean": 0.64, "standard_deviation": 0.06, "sites": 6}, "above_valence_edge_by_site_in_hse06_ev": [3.63, 3.54, 3.71, 3.56, 3.62, 3.51], "above_valence_edge_where_all_carriers_are_on_or_beside_the_defect_in_hse06_ev": {"mean": 3.56, "standard_deviation": 0.06, "sites": 3}, "above_valence_edge_in_r2scan_ev": {"mean": 2.88, "standard_deviation": 0.07, "sites": 6}, "notes_on_hse06": ["At 3 of the 6 sites a carrier lies mainly on the film's atoms beyond the defect's first neighbours at charge −1, in a trap that the film has anyway or that the defect made."]}], "vertical_levels": [{"from_charge": "0", "to_charge": "+1", "above_valence_edge_in_hse06_ev": {"mean": 2.5, "standard_deviation": 0.09, "sites": 5}, "below_conduction_edge_in_hse06_ev": {"mean": 1.74, "standard_deviation": 0.08, "sites": 5}, "above_valence_edge_by_site_in_hse06_ev": [2.47, 2.48, 2.66, null, 2.48, 2.41], "notes_on_hse06": ["At 1 of the 6 sites there is no value, as a carrier lay away from the defect, the orbital nearest the gap wasn't the defect's, the changed state wasn't found on it, or a calculation failed. The mean leaves such sites out."]}, {"from_charge": "−1", "to_charge": "0", "above_valence_edge_in_hse06_ev": {"mean": 2.67, "standard_deviation": 0.15, "sites": 3}, "below_conduction_edge_in_hse06_ev": {"mean": 1.57, "standard_deviation": 0.16, "sites": 3}, "above_valence_edge_by_site_in_hse06_ev": [2.83, 2.53, null, null, null, 2.65], "notes_on_hse06": ["At 3 of the 6 sites there is no value, as a carrier lay away from the defect, the orbital nearest the gap wasn't the defect's, the changed state wasn't found on it, or a calculation failed. The mean leaves such sites out."]}], "u_by_charge_in_hse06_ev": {"0": {"mean": 0.1, "standard_deviation": 0.08, "sites": 3}}, "states_in_hse06": [{"charge": "+1", "sites_where_it_is_the_lowest_of_the_charges_tried_somewhere_in_the_gap": 6, "sites_by_unpaired_electrons": {"0": 6}, "bonds_of_the_added_Cl": {"Ti": {"mean_number": 3.0, "mean_length_angstrom": 2.49}}, "formation_energy_in_hse06_ev": {"mean": -0.78, "standard_deviation": 0.39, "sites": 6}, "formation_energy_in_r2scan_ev": {"mean": -0.03, "standard_deviation": 0.44, "sites": 6}}, {"charge": "0", "sites_by_where_its_carriers_lie": {"on or beside the defect": 5, "some trapped elsewhere in the film": 1}, "sites_where_it_is_the_lowest_of_the_charges_tried_somewhere_in_the_gap": 5, "sites_by_unpaired_electrons": {"1": 6}, "sites_by_element_with_most_spin": {"Ti": 6}, "the_guests_spin_and_bonds_are_of": "the 5 of these sites with no carrier elsewhere", "spin_on_the_added_Cl_where_the_state_has_unpaired_electrons": {"mean": 0.01, "standard_deviation": 0.0, "sites": 5}, "bonds_of_the_added_Cl": {"Ti": {"mean_number": 3.0, "mean_length_angstrom": 2.47}}, "formation_energy_in_hse06_ev": {"mean": 2.81, "standard_deviation": 0.36, "sites": 6}, "formation_energy_in_r2scan_ev": {"mean": 2.9, "standard_deviation": 0.34, "sites": 6}}, {"charge": "−1", "sites_by_where_its_carriers_lie": {"on or beside the defect": 3, "some trapped elsewhere in the film": 3}, "sites_where_it_is_the_lowest_of_the_charges_tried_somewhere_in_the_gap": 6, "sites_by_unpaired_electrons": {"2": 6}, "sites_by_element_with_most_spin": {"Ti": 6}, "the_guests_spin_and_bonds_are_of": "the 3 of these sites with no carrier elsewhere", "spin_on_the_added_Cl_where_the_state_has_unpaired_electrons": {"mean": 0.02, "standard_deviation": 0.01, "sites": 3}, "bonds_of_the_added_Cl": {"Ti": {"mean_number": 3.0, "mean_length_angstrom": 2.49}}, "formation_energy_in_hse06_ev": {"mean": 6.41, "standard_deviation": 0.34, "sites": 6}, "formation_energy_in_r2scan_ev": {"mean": 5.73, "standard_deviation": 0.38, "sites": 6}}], "film": {"cells": 6, "atoms_in_a_cell": {"O": 72, "Ti": 36}, "atoms_of_all_its_cells_by_number_of_bonds_in_r2scan": {"O": {"2": 92, "3": 292, "4": 48}, "Ti": {"4": 3, "5": 57, "6": 137, "7": 19}}, "density_in_r2scan_rvv10_g_per_cm3": 3.85, "static_dielectric_constant_in_r2scan": 33.0, "electronic_dielectric_constant_in_r2scan": 5.6, "gap_in_hse06_ev": 4.24, "gap_in_r2scan_ev": 2.98, "cells_found_to_trap_one_hole_stably_with_nothing_added_in_hse06": "6 of 6", "level_of_that_hole_above_valence_edge_in_hse06_ev": {"mean": 1.12, "standard_deviation": 0.08, "sites": 6}, "cells_found_to_trap_one_electron_stably_with_nothing_added_in_hse06": "6 of 6", "level_of_that_electron_above_valence_edge_in_hse06_ev": {"mean": 3.54, "standard_deviation": 0.08, "sites": 6}}, "run_times": ["a batch of r²SCAN relaxations in our DFT code, 73 runs (108 atoms): 12 to 710 s each on 16 vCPUs (AMD EPYC, Intel Xeon).", "a batch of HSE06 relaxations in our DFT code, 37 runs (2 to 108 atoms): 10 to 1,980 s each on 16 vCPUs (AMD EPYC, Intel Xeon).", "a batch of HSE06 single points in our DFT code, 5 runs (108 atoms): 33 to 141 s each on 16 vCPUs (AMD EPYC)."]}